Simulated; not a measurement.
{"formula": "NbNiAuAl", "space_group": "P4mm", "property": "plasma frequency and Fermi velocity", "method": {"name": "r²SCAN", "program": "The DFT code and BoltzTraP2 26.3.1", "known_error": "In our tests on 28 metals, its plasma frequencies missed the measured ones by 13% in the median and were mostly too high, most of all in the magnets Fe and FeSn, at 1.7 and 2.6 times the measured."}, "notes": ["BoltzTraP2 interpolated the bands from 315 irreducible k-points. The sums over the Fermi surface are at 300 K, without spin–orbit coupling. The plasma frequency is Drude's, unscreened. All electrons are taken to have one mean free path λ, which isn't calculated. Correlations that make electrons heavier are left out."], "structure": {"cell": {"a": 2.897, "c": 7.027}, "sites": [["Nb", "1a", 0, 0, 0], ["Ni", "1b", 0.5, 0.5, 0.2511], ["Au", "1b", 0.5, 0.5, 0.6956], ["Al", "1a", 0, 0, 0.4375]], "relaxed_in": "r²SCAN", "starting_structure": "a calculated one from the Alexandria database"}, "values": {"plasma_frequency_eV": 6.27, "rms_fermi_velocity_1e5_m_per_s": 5.43, "resistivity_times_mean_free_path_1e-16_ohm_m2": 7.56, "lowest_plasma_frequency_eV": 4.5, "highest_plasma_frequency_eV": 6.99, "resistivity_times_mean_free_path_along_best_axis_1e-16_ohm_m2": 6.21, "resistivity_times_mean_free_path_along_worst_axis_1e-16_ohm_m2": 13.4}, "ground_state": {"method": "r²SCAN", "program": "dft", "energy_above_hull_meV_per_atom": 80, "magnetic_order": "none"}, "notes_on_the_results": {"notes": ["The plasma frequency is 6.99 eV in the ab plane and 4.50 along c, with a root mean square of 6.27. On their own k-mesh, these sums have 0.75 states per eV and atom at the Fermi level.", "The resistivity times λ is 6.21 × 10⁻¹⁶ Ω m² in the ab plane and 13.4 along c, with a harmonic mean of 7.56."]}, "run_times": {"this_property": ["r²SCAN single point with band energies, 3 runs (4 atoms, 726 k-points): from 13 s (bands at 126 k-points) to 20 s (bands at 320 k-points) on 4 vCPUs (AMD EPYC), summing to 48 s.", "BoltzTraP2, band interpolation and Boltzmann transport, 2 runs (4 atoms, 4 bands): 7 s (126 irreducible k-points) and 8 s (315 irreducible k-points) on 4 vCPUs (AMD EPYC).", "Together these used 4.2 vCPU-minutes."]}}